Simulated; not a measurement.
{"formula": "LaY4", "space_group": "I4/m", "property": "orbital make-up of the electronic states", "method": {"name": "r²SCAN, with Löwdin's projections of the states", "program": "our DFT code", "known_error": "In our tests on 61 crystals, our DFT code and VASP agreed within 0.05 eV on a centre and 1 point on a share nine times in ten, but another choice of orbitals often changes a share by 10 to 60% of itself, and typically moves a centre by 0.1 eV, or by 0.3 for an early metal's d and 0.7 for a metal's p."}, "notes": ["Our DFT code projects the states on free atoms' orbitals, made orthogonal by Löwdin's method, and our own script averages over energy, so counts and shares are approximate."], "caution": "Some of these results are doubtful; see the notes after them.", "values": {"filled_shells": null, "shares_at_the_fermi_level_percent": null}, "structure": {"cell": {"a": 8.145, "c": 5.184}, "sites": [["La", "2a", 0, 0, 0], ["Y", "8h", 0.2007, 0.4008, 0]], "relaxed_in": "r²SCAN", "starting_structure": "a calculated one from the Alexandria database"}, "ground_state": {"method": "r²SCAN", "program": "our DFT code", "energy_above_hull_meV_per_atom": 75, "magnetic_order": "antiferromagnetic"}, "notes_on_the_results": {"notes": ["A run for this analysis departs from the ground state's: a moment differs by 0.19 μB. So one of the two isn't converged, or they are in different states. For that reason its figures, which follow, don't count as the crystal's values. Filled states per atom, of the shells that this analysis covers, with their centre, and in brackets their mean energies around the 10% and the 90% mark: La 5d, 2.6 electrons at −0.93 eV (−2.00 to −0.16); La 4f, 0.1 electrons at −0.39 eV (−1.18 to −0.05); Y 4d, 2.0 electrons at −0.81 eV (−1.90 to −0.14). Energies are from the Fermi level, and states are counted down to −12 eV, or −17 for La 5d and Y 4d. A shell may have gaps between its marks, and a little weight in a distant band can pull either one far out. The d shells of La and Y are wide enough to take in part of their neighbours' states, so their counts can be too high. The f shell of La is empty in the free atom, so what is counted in it is mixed in from other states, and depends much on the projection.", "A run for this analysis departs from the ground state's: a moment differs by 0.19 μB. So one of the two isn't converged, or they are in different states. For that reason its figures, which follow, don't count as the crystal's values. States at the Fermi level, per eV and per atom of each element: La 5d 1.132, La 4f 0.156 and Y 4d 1.090. So the states there are 18% La 5d, 2% La 4f, 69% Y 4d and 11% in other orbitals. The d shells of La and Y are wide enough to take in part of their neighbours' states, so their shares can be too high. All the states, of both spins, per eV and atom: 1.266 at the Fermi level. Below it they average 1.665 over 0.3 eV and 1.280 over 1.5 eV, and above it 1.695 and 1.598. Within 1.5 eV of the Fermi level, and averaged over about 0.1 eV, that density is highest (1.81) at +1.20 eV. It is lowest (0.85) at −1.45 eV.", "The remaining notes are on the crystal's structure and ground state.", "Another structure of this formula, one from Alexandria in space group R-3m, lies 29 meV per atom below the crystal.", "DFT often gives a metal weak moments that the real one lacks, so this one's may not be real.", "In its magnetic order, a distortion strains the crystal by up to 0.6%, which is averaged out in the structure that is given."]}, "run_times": {"this_property": ["Our DFT code, r²SCAN single point with density of states, 4 runs (5 atoms, 15×15×15 k-mesh for the density of states, spin-polarised): from 2.4 min (8×8×8 k-mesh) to 9.6 min (12×12×12 k-mesh) on 16 vCPUs, summing to 20 min."]}}